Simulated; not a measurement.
{"formula": "Mn2CoB2", "space_group": "P4/mbm", "property": "Bader charges", "method": {"name": "r²SCAN, with Bader's analysis of the density", "program": "our DFT code", "known_error": "In our tests on over 100 crystals, our DFT code's and VASP's mean charges of an element differed by 0.01 e in the median, and by about 0.3 e at most, in perchlorates, where our DFT code's match a calculation with all the electrons."}, "notes": ["A Bader charge is not an oxidation state: in a salt it's usually smaller, and in an alloy it also counts how the atoms share the space.", "Our own script averages the atoms' charges, and gives any maximum of the density on a bond between two like atoms of a non-metal or metalloid to those atoms.", "Electrons between the atoms, as in an electride, count as an atom's unless the density has a maximum there.", "The remaining notes are on the crystal's structure and ground state.", "r²SCAN puts the magnetic metals Cr, Fe and Co too low in energy beside many of their compounds, so one that has been made can seem unstable, most of all where that element is among its competing phases.", "r²SCAN can give a metal moments that are too large, or that the real one lacks, and can choose the wrong order."], "values": {"mean_charges_e": {"Mn": 0.8, "Co": -0.01, "B": -0.79}, "mean_basin_volumes_Å3": {"Mn": 8.9, "Co": 10.5, "B": 8.6}}, "structure": {"cell": {"a": 5.497, "c": 3.005}, "sites": [["Mn", "4g", 0.1749, 0.6749, 0], ["Co", "2b", 0, 0, 0.5], ["B", "4h", 0.3848, 0.8848, 0.5]], "relaxed_in": "r²SCAN", "starting_structure": "a calculated one from the Alexandria database"}, "ground_state": {"method": "r²SCAN", "program": "our DFT code", "energy_above_hull_meV_per_atom": 9, "magnetic_order": "ferromagnetic"}, "run_times": {"this_property": ["Our DFT code, r²SCAN single point with Bader charges (10 atoms, 980 k-points, spin-polarised): 59 s on 4 vCPUs (AMD EPYC)."]}}